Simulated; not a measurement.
{"formula": "Ag3Zn4In", "space_group": "Pmma", "property": "orbital make-up of the electronic states", "method": {"name": "r²SCAN, with Löwdin's projections of the states", "program": "our DFT code", "known_error": "In our tests on 61 crystals, our DFT code and VASP agreed within 0.05 eV on a centre and 1 point on a share nine times in ten, but another choice of orbitals often changes a share by 10 to 60% of itself, and typically moves a centre by 0.1 eV, or by 0.3 for an early metal's d and 0.7 for a metal's p."}, "notes": ["Our DFT code projects the states on free atoms' orbitals, made orthogonal by Löwdin's method, and our own script averages over energy, so counts and shares are approximate.", "A shell's centre is the mean energy of the middle 80% of its filled states, over all its element's atoms, and its marks are the means around their 10% and 90% points. Its count includes its share of the bonds, so a formally empty shell has one too.", "In our tests against measurement (in arXiv:1505.05245 and arXiv:2007.11150), r²SCAN put the d states of Zn and Cd 1.6 to 3.2 eV too high.", "Energies are from the Fermi level, and states are counted down to −12 eV, or −17 for Zn 3d, In 5s and In 5p. A shell may have gaps between its marks, so its centre is a mean and needn't be a level. Weight in a distant band can pull a mark far out, and the centre too.", "Densities of states are of both spins, and are converged to about 5%, except beside narrow peaks and in dips. Those at the Fermi level are averaged over about 0.1 eV, so beside a steep edge they take in its tail.", "These states are calculated without spin–orbit coupling, which would split In 5p."], "caution": "Some of these results are doubtful; see the notes after them.", "structure": {"cell": {"a": 9.055, "b": 5.811, "c": 4.997}, "sites": [["Ag", "2a", 0, 0, 0], ["Ag", "2e", 0.25, 0, 0.3422], ["Ag", "2f", 0.25, 0.5, 0.3638], ["Zn", "4h", 0, 0.2373, 0.5], ["Zn", "4k", 0.25, 0.2336, 0.826], ["In", "2b", 0, 0.5, 0]], "relaxed_in": "r²SCAN", "starting_structure": "a calculated one from the Alexandria database"}, "values": {"filled_shells": {"Ag 4d": {"electrons_per_atom": 9.8, "centre_eV": -5.43, "lower_mark_eV": -6.7, "upper_mark_eV": -4.3}, "Zn 3d": {"electrons_per_atom": 10.0, "centre_eV": -7.92, "lower_mark_eV": -8.3, "upper_mark_eV": -7.3}, "In 5s": {"electrons_per_atom": 1.6, "centre_eV": -6.19, "lower_mark_eV": -9.4, "upper_mark_eV": -1.7}, "In 5p": {"electrons_per_atom": 3.3, "centre_eV": -3.69, "lower_mark_eV": -7.7, "upper_mark_eV": -0.7}}, "states_at_the_fermi_level_per_eV_per_atom": 0.25, "mean_states_per_eV_per_atom_in_ranges_from_the_fermi_level": {"−1.5 to 0 eV": 0.27, "−0.3 to 0 eV": 0.26, "0 to 0.3 eV": 0.23, "0 to 1.5 eV": 0.26}, "shares_at_the_fermi_level_percent": {"In 5p": 21, "Ag 4d": 6, "In 5s": 3, "Zn 3d": 1, "the rest": 68}, "states_at_the_fermi_level_per_eV_per_atom_of_its_element": {"Ag 4d": 0.042, "Zn 3d": 0.006, "In 5s": 0.066, "In 5p": 0.42}}, "ground_state": {"method": "r²SCAN", "program": "our DFT code", "energy_above_hull_meV_per_atom": 67, "magnetic_order": "none"}, "notes_on_the_results": {"notes": ["Within 1.5 eV of the Fermi level the density of states, per eV and atom and averaged over about 0.1 eV, is highest (0.32) at +1.45 eV. Within 1.5 eV of the Fermi level it is lowest (0.22) at +0.35 eV.", "The rest of the states lies in shells that aren't named, such as most elements' outer s, or in no orbital, as between the atoms. At the Fermi level it is so large that the named shells are a poor description. Most metals' empty p shells aren't projected on, so their neighbours' counts and shares take in part of that weight."]}, "run_times": {"this_property": ["Our DFT code, r²SCAN single point with density of states (16 atoms, 168 k-points, 1,248-point k-mesh for the density of states): 38 s on 16 vCPUs (AMD EPYC)."]}}